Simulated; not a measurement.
{"formula": "LiVS2", "space_group": "P-3m1", "property": "magnetic ground state among collinear orders", "method": {"name": "r²SCAN", "program": "dft", "known_error": "On metals of V to Ni other than oxides and halides in our tests, it told rightly whether a magnet has a net moment or is an antiferromagnet in 82 of 96, made strong magnets' net moments 14% too large on average, and gave moments to 13 of 22 that have no magnetic order. Its competing phases and elements may have used one too. Put on one zero, their energies agreed within 0.13 meV per atom in nine of ten, but about one magnetic run in fifty ended in another state."}, "notes": ["The moments are spins alone, and a site's is that within a sphere whose radius is about 0.4 of its atom's shortest bond.", "r²SCAN can give a metal moments that are too large, or that the real one lacks, and can choose the wrong order."], "caution": "Some of these results are doubtful; see the notes after them.", "values": {"magnetic_order": "antiferromagnetic", "kind_of_order_is_decided_in_this_method": false, "net_moment_μB_per_formula_unit": 0.0, "site_moments_μB": {"V": [1.62, -1.62]}, "list_of_orders_from_another_structure_or_filling": [{"order": "the ground state's order (spins opposed in 2/3 of the V–V pairs at 3.49 Å and half at 6.05 Å)", "energy_meV_per_magnetic_atom": -34}, {"order": "spins opposed in 2/3 of the V–V pairs at 3.49 Å and 5/8 at 6.05 Å", "energy_meV_per_magnetic_atom": -34}, {"order": "spins opposed in 2/3 of the V–V pairs at 3.49 Å and 3/4 at 6.05 Å", "energy_meV_per_magnetic_atom": -34}, {"order": "spins opposed in 1/3 of the V–V pairs at 3.49 Å and half at 6.05 Å", "energy_meV_per_magnetic_atom": -23}, {"order": "parallel spins", "energy_meV_per_magnetic_atom": 0}]}, "structure": {"cell": {"a": 3.454, "c": 6.105}, "sites": [["Li", "1a", 0, 0, 0], ["V", "1b", 0, 0, 0.5], ["S", "2d", "1/3", "2/3", 0.2693]], "relaxed_in": "r²SCAN", "starting_structure": "a measured one from the Crystallography Open Database"}, "ground_state": {"method": "r²SCAN", "program": "dft", "energy_above_hull_meV_per_atom": 0}, "notes_on_the_results": {"notes": ["By their coarse meshes of k-points, the list's energies can be several meV off.", "The runs in the list of orders had another structure, spin state or filling of the orbitals than the ground state, so their energies don't measure the coupling of its spins.", "The magnetic order is undecided, since the states that were compared may fill their orbitals differently. The values are for the one that ends lowest. Spins are opposed in 2/3 of the V–V pairs at 3.45 Å. The spins form alternating (100) layers, 3.0 Å apart.", "This is the lowest state found from 11 collinear starts. The list's distances and energies, per V, are from rougher runs with fewer k-points, on the structure to which parallel spins first relaxed. With the two compared states relaxed and with the full k-points, this state lies 20 meV per V below parallel spins. The list leaves out further states, from −23 up.", "This order drops a symmetry axis through the V ions, whose partly filled d level can then take a filling of its orbitals that parallel spins may have missed. So its difference from parallel spins may not be a coupling of the spins, and the order is in doubt.", "Parallel spins gain 27 meV per V by a distortion that changes the crystal's symmetry, to which an opposed order led, and the comparison allows for that.", "In its magnetic order, a distortion strains the crystal by up to 1.0%, which is averaged out in the structure that is given. Before that averaging, V has 6 S (4 at 2.43 and 2 at 2.47 Å).", "The ground state's bands, in r²SCAN, touch or overlap only slightly, and that functional can close a real gap."]}}